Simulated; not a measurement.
{"formula": "MgVTeO6", "space_group": "P-31c", "property": "magnetic ground state among collinear orders", "method": {"name": "r²SCAN", "program": "dft", "known_error": "On insulators without a U in our tests, it told rightly whether a magnet has a net moment or is an antiferromagnet in 124 of 135, missed measured ordered moments by 0.4 μB on average, and gave an order to 9 of 22 that really have none. Its competing phases and elements may have used any of our builds. Put on one zero, their energies agreed within 0.13 meV per atom in nine of ten, but about one magnetic run in fifty ended in another state."}, "notes": ["The moments are spins alone, and a site's is that within a sphere whose radius is about 0.4 of its atom's shortest bond.", "The values with spin–orbit coupling rest on a further run, with no atom moved and the spins started along c. All the others leave it out."], "caution": "Some of these results are doubtful; see the notes after them.", "structure": {"cell": {"a": 5.038, "c": 9.031}, "sites": [["Mg", "2b", 0, 0, 0], ["V", "2c", "1/3", "2/3", 0.25], ["Te", "2d", "2/3", "1/3", 0.25], ["O", "12i", 0.0006, 0.3556, 0.6347]], "relaxed_in": "r²SCAN", "starting_structure": "a calculated one from the Alexandria database"}, "values": {"magnetic_order": "ferromagnetic", "kind_of_order_is_decided_in_this_method": false, "net_moment_μB_per_formula_unit": 1.0, "magnetisation_T": 0.12, "site_moments_μB": {"V": 0.78}, "with_spin_orbit": {"sizes_of_spin_moments_μB": {"V": 0.78}, "net_spin_moment_μB_per_formula_unit": 1.0}, "without_it_on_the_same_k_points": {"sizes_of_spin_moments_μB": {"V": 0.78}, "net_spin_moment_μB_per_formula_unit": 1.0}, "list_of_orders_from_another_structure_or_filling": [{"order": "parallel spins", "energy_meV_per_magnetic_atom": 0}, {"order": "spins opposed in none of the V–V pairs at 4.94 Å, none at 5.08 Å, all at 5.35 Å and all at 5.41 Å", "energy_meV_per_magnetic_atom": 0.4}, {"order": "spins opposed in all of the V–V pairs at 4.94 Å, half at 5.08 Å, 3/4 at 5.35 Å and half at 5.41 Å", "energy_meV_per_magnetic_atom": 6.1}, {"order": "spins opposed in all of the V–V pairs at 4.94 Å, half at 5.08 Å, 1/4 at 5.35 Å and all at 5.41 Å", "energy_meV_per_magnetic_atom": 6.2}]}, "ground_state": {"method": "r²SCAN", "program": "dft", "energy_above_hull_meV_per_atom": 81}, "notes_on_the_results": {"notes": ["By their coarse meshes of k-points, the list's energies can be several meV off.", "The runs in the list of orders had another structure, spin state or filling of the orbitals than the ground state, so their energies don't measure the coupling of its spins.", "The magnetic order is undecided, since the lowest states are too close to rank with confidence. One of them has opposed spins and no net moment, and the values are for another.", "This is the lowest state found from 15 collinear starts. The list's distances and energies, per V, are from rougher runs with fewer k-points, on one structure close to the final one. With the two compared states relaxed and with the full k-points, the best other state lies 0.4 meV per V higher. The gap depends on the order: in r²SCAN and on the same k-points, another state, with opposed spins and no net moment, has a gap that is 0.05 eV wider. The list leaves out further states, from +11.8 up.", "Parallel spins gain 143 meV per V on leaving the crystal's symmetry, under which the electrons share a degenerate level's orbitals equally. That comes from filling some of those orbitals rather than others, together with the distortion, and mostly from the filling if the atoms hardly move.", "A distortion to a lower symmetry strains the crystal by up to 2.0% and shifts atoms by up to 0.05 Å, which is averaged out in the structure that is given. Before that averaging, V has 6 O (2 at 1.88, 2 at 1.90 and 2 at 2.03 Å).", "Without a U, the gap in r²SCAN of a compound with moments on an open d shell can be several times too narrow."]}}